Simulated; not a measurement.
{"material": "amorphous SiO₂/largely crystalline HfO₂ with an oxide layer of 75% Ga and 25% Te", "family": "dipole layers between amorphous silica and largely crystalline hafnia", "design": {"dopant": "Te", "codopant": "Ga", "share": 75}, "added_cations_1e14_per_cm2": {"Ga": 5.44, "Te": 1.81}, "method": "Learned potentials made this structure. NEP89 quenched the two films, and PET-MAD relaxed them, and then, with every mass set to 25 u, melted the middle of the stack at 5000 K, held it at 3200 K for 4.5 ps, cooled it to 1400 K in 9 ps and then to 100 K, and relaxed it. r²SCAN at 500 eV (PAW, Γ point, dipole correction) then relaxed it for up to 12 steps, towards 0.12 eV/Å. Atoms tagged 0 stayed where the potentials put them, and those tagged 2 moved as one body. The undoped stacks' and crystalline oxides' values were calculated beforehand in the DFT code, with the same PAW files. A threshold shift is the vacuum step of a blank, which is the same stack with a layer of HfO₂, less this stack's.", "check_against_measurements": "This method missed its check: for six elements, differences between mean shifts were 0.32 V off, where 0.25 was allowed and predicting no change gives 0.44. That supports a large change's direction, and not its size. The other quantities are unchecked. No measured shift was compared for Ga. No measured shift was compared for Te.", "limits": "There is no silicon channel, gate metal or fixed charge, and the layer was put at the interface by hand. The potentials have no explicit long-range electrostatics. PET-MAD's energies favour large dipoles more than r²SCAN's do, so it probably exaggerates differences between layers. The slab's free faces can set its gap. The melt's height is fixed by an assumed volume for each oxide, which the added thickness mostly repeats.", "note": "This is one small glass. Its step scatters from glass to glass by 0.6 to 1.2 V, depending on the layer, so only the mean of many is a prediction. A state's shares are as the DFT code divides it among the atoms, and another division would give other shares.", "zero_of_the_shifts": "The blank only adds HfO₂ to HfO₂, which should shift nothing, yet its vacuum step lies 0.26 ± 0.05 V from that of the stack with no layer, for an unknown cause. So the zero of these shifts is unsure by about that much, and those from the blank were mostly more negative than the measured ones. This layer's mean shift is negative from the blank and positive from the stack with no layer, so the calculation doesn't show which way it moves a threshold.", "threshold_shift_of_all_cells_V": {"mean": -0.071, "standard_error": 0.067, "cells": 128, "mean_from_the_stack_with_no_layer": 0.193}, "r2SCAN": {"vacuum_step_hafnia_less_silica_eV": -0.985, "slab_gap_eV": 3.036, "highest_filled_state_shares": {"Si": 0.0, "O": 0.94, "Hf": 0.06, "Ga": 0.0, "Te": 0.0}, "lowest_empty_state_shares": {"Si": 0.02, "O": 0.45, "Hf": 0.02, "Ga": 0.07, "Te": 0.44}, "threshold_shift_V": -0.709, "largest_force_left_eV_per_angstrom": 0.11, "dopants": {"Ga": {"effective_coordination_number": 4.11, "oxygen_bond_angstrom": 1.875, "share_of_its_oxygens_on_Si": 0.2, "share_of_its_oxygens_on_Hf": 0.55}, "Te": {"effective_coordination_number": 2.95, "oxygen_bond_angstrom": 1.903, "share_of_its_oxygens_on_Si": 0.33, "share_of_its_oxygens_on_Hf": 0.0}}, "Si_O_Si_bridges": 44, "oxygens_on_one_Si": 8, "O_O_bonds": 0}, "structure_from_the_learned_potentials": {"cell_angstrom": [10.5, 10.5, 29.0], "elements": "Si O O O O O Si O O O O O Si Si O Si O O O Si O O O Si O Si Si Si O O Si Si O Si Si Si O O O Si Si O Si O O Si O O O O O Si O Si O O O O Si O Si O Si O O O O O O O O O O O O O O O Hf Hf O O O O O Hf Hf Hf Hf O O O O O O O Hf O Hf Hf O Hf O Hf Hf O O O O O Hf O O O O O O Hf O O O Hf O O Hf Hf O Hf O O Hf O Hf Hf O Hf O O O O O O Hf Hf Ga O O O Te O Ga O O O O Ga Ga O O O O Te O Ga Ga", "tags": "110111110011111110000100100001110110001000001000001010101010001011100111111222121221212111212211212222212221112112122112121111122212212211122211111111111111111111111", "positions_angstrom": [[9.449, 1.801, 11.72], [9.182, 5.622, 11.714], [5.498, 1.942, 7.813], [4.994, 6.49, 9.792], [7.814, 1.927, 11.793], [1.78, 9.324, 11.208], [1.442, 7.817, 10.722], [1.225, 2.888, 14.305], [8.62, 5.064, 6.713], [3.021, 6.167, 8.02], [2.297, 0.535, 13.576], [7.053, 4.361, 11.099], [5.778, 7.655, 10.593], [6.827, 3.176, 12.169], [2.618, 6.707, 10.633], [7.618, 3.622, 15.265], [3.634, 4.351, 10.217], [2.45, 4.68, 5.81], [6.457, 4.384, 8.042], [3.416, 8.642, 6.274], [3.221, 0.674, 7.453], [8.281, 5.823, 9.243], [1.993, 8.897, 7.07], [6.089, 3.212, 6.991], [6.943, 2.362, 16.025], [8.752, 9.887, 7.335], [2.376, 6.126, 6.505], [6.188, 8.374, 7.825], [5.011, 3.895, 5.987], [3.816, 1.752, 9.954], [9.994, 6.428, 12.812], [3.89, 2.972, 11.058], [9.232, 0.253, 6.036], [7.888, 5.687, 10.793], [10.397, 3.693, 13.901], [0.744, 7.982, 7.597], [3.233, 3.182, 7.806], [9.786, 8.64, 7.508], [0.835, 7.77, 9.221], [7.53, 5.58, 7.829], [8.826, 3.444, 6.614], [0.48, 1.343, 7.653], [0.002, 1.269, 6.094], [3.533, 9.895, 5.244], [0.529, 7.323, 11.992], [3.462, 3.5, 6.206], [7.404, 2.807, 6.143], [4.726, 8.61, 7.208], [8.807, 0.345, 8.655], [3.287, 2.171, 5.3], [2.762, 2.771, 12.204], [3.953, 1.818, 8.355], [9.96, 0.454, 12.4], [2.821, 0.724, 5.847], [0.085, 5.31, 13.838], [9.991, 2.781, 5.687], [5.283, 2.783, 11.872], [9.069, 2.975, 8.156], [3.514, 5.86, 9.591], [6.768, 6.92, 7.407], [9.789, 1.638, 8.714], [0.836, 6.633, 6.667], [2.57, 2.161, 13.711], [7.237, 9.408, 7.161], [8.086, 9.962, 14.567], [10.134, 1.915, 10.247], [9.943, 3.152, 12.472], [3.229, 7.18, 5.593], [1.272, 0.677, 5.333], [7.086, 7.011, 11.264], [7.081, 3.688, 13.705], [6.169, 8.696, 9.423], [3.496, 3.469, 17.705], [8.933, 5.308, 20.077], [8.865, 1.759, 20.107], [10.144, 5.341, 23.707], [2.087, 5.346, 23.746], [7.655, 3.598, 21.938], [10.491, 2.32, 16.872], [0.939, 0.091, 23.327], [8.941, 3.488, 17.997], [10.181, 3.59, 21.75], [2.088, 8.84, 23.746], [6.854, 3.608, 19.375], [4.888, 5.352, 23.688], [2.192, 5.063, 17.531], [3.519, 8.845, 22.212], [10.1, 3.588, 19.698], [7.668, 5.372, 18.217], [3.936, 8.785, 20.011], [4.89, 1.852, 23.69], [1.633, 6.964, 18.083], [10.181, 7.092, 21.75], [4.93, 7.097, 21.729], [3.754, 5.35, 20.04], [0.744, 4.088, 16.742], [8.772, 5.348, 22.234], [8.757, 0.974, 17.132], [8.771, 1.848, 22.234], [0.939, 7.093, 23.328], [7.657, 7.1, 21.938], [6.18, 0.1, 23.322], [4.889, 8.85, 23.686], [2.481, 8.818, 18.351], [0.94, 3.592, 23.329], [2.401, 0.092, 21.928], [4.929, 3.596, 21.733], [1.838, 1.322, 16.381], [4.978, 8.354, 11.817], [4.353, 7.792, 17.71], [6.181, 3.599, 23.321], [2.889, 5.746, 15.808], [5.395, 1.892, 18.193], [7.329, 5.35, 23.751], [3.829, 2.021, 20.179], [2.403, 3.596, 21.931], [10.144, 8.849, 23.706], [0.271, 10.439, 19.568], [7.512, 4.935, 16.177], [2.091, 1.842, 23.746], [0.956, 4.984, 19.376], [6.181, 7.1, 23.318], [2.571, 8.83, 16.175], [3.995, 10.325, 17.654], [3.977, 1.715, 16.615], [4.945, 6.954, 19.469], [5.397, 0.269, 15.663], [3.52, 1.845, 22.214], [7.332, 1.852, 23.756], [7.653, 0.102, 21.94], [4.828, 3.685, 19.37], [7.329, 8.851, 23.752], [3.519, 5.347, 22.214], [4.567, 0.304, 19.572], [2.4, 7.095, 21.927], [8.771, 8.851, 22.232], [9.087, 8.992, 19.877], [9.158, 6.757, 17.954], [0.309, 9.438, 14.533], [4.928, 0.098, 21.733], [10.149, 1.842, 23.702], [10.179, 0.089, 21.747], [10.467, 6.881, 19.434], [7.507, 1.885, 18.577], [1.325, 10.111, 15.976], [2.235, 0.133, 19.325], [1.056, 8.569, 19.896], [0.516, 2.004, 18.756], [9.162, 8.579, 15.209], [5.583, 5.374, 18.305], [0.993, 10.07, 12.678], [6.621, 0.029, 19.296], [0.456, 9.716, 17.578], [9.034, 7.463, 13.665], [7.095, 9.18, 17.006], [7.587, 8.955, 18.832], [5.218, 9.122, 16.658], [3.788, 2.373, 14.73], [6.866, 7.306, 19.23], [2.863, 8.145, 13.534], [9.284, 3.214, 15.053], [4.384, 9.244, 13.4], [4.981, 8.141, 14.928], [7.265, 0.467, 15.94], [3.173, 7.363, 15.256]]}, "structure_after_r2SCAN": {"cell_angstrom": [10.5, 10.5, 29.0], "elements": "Si O O O O O Si O O O O O Si Si O Si O O O Si O O O Si O Si Si Si O O Si Si O Si Si Si O O O Si Si O Si O O Si O O O O O Si O Si O O O O Si O Si O Si O O O O O O O O O O O O O O O Hf Hf O O O O O Hf Hf Hf Hf O O O O O O O Hf O Hf Hf O Hf O Hf Hf O O O O O Hf O O O O O O Hf O O O Hf O O Hf Hf O Hf O O Hf O Hf Hf O Hf O O O O O O Hf Hf Ga O O O Te O Ga O O O O Ga Ga O O O O Te O Ga Ga", "tags": "110111110011111110000100100001110110001000001000001010101010001011100111111222121221212111212211212222212221112112122112121111122212212211122211111111111111111111111", "positions_angstrom": [[9.548, 1.809, 11.69], [9.305, 5.658, 11.629], [5.498, 1.942, 7.813], [5.046, 6.484, 9.726], [7.911, 1.919, 11.749], [1.846, 9.377, 11.096], [1.505, 7.856, 10.677], [1.308, 2.802, 14.241], [8.62, 5.064, 6.713], [3.021, 6.167, 8.02], [2.434, 0.514, 13.452], [7.201, 4.335, 10.954], [5.838, 7.626, 10.551], [6.932, 3.193, 12.054], [2.677, 6.743, 10.608], [7.779, 3.643, 15.082], [3.677, 4.373, 10.192], [2.45, 4.68, 5.81], [6.457, 4.384, 8.042], [3.416, 8.642, 6.274], [3.221, 0.674, 7.453], [8.35, 5.874, 9.186], [1.993, 8.897, 7.07], [6.089, 3.212, 6.991], [7.102, 2.352, 15.774], [8.752, 9.887, 7.335], [2.376, 6.126, 6.505], [6.188, 8.374, 7.825], [5.011, 3.895, 5.987], [3.844, 1.762, 9.95], [10.109, 6.44, 12.751], [3.959, 3.002, 11.022], [9.232, 0.253, 6.036], [7.991, 5.703, 10.739], [10.558, 3.71, 13.769], [0.744, 7.982, 7.597], [3.233, 3.182, 7.806], [9.786, 8.64, 7.508], [0.842, 7.744, 9.206], [7.53, 5.58, 7.829], [8.826, 3.444, 6.614], [0.48, 1.343, 7.653], [0.002, 1.269, 6.094], [3.533, 9.895, 5.244], [0.586, 7.426, 11.964], [3.462, 3.5, 6.206], [7.404, 2.807, 6.143], [4.726, 8.61, 7.208], [8.807, 0.345, 8.655], [3.287, 2.171, 5.3], [2.841, 2.819, 12.172], [3.953, 1.818, 8.355], [10.078, 0.504, 12.419], [2.821, 0.724, 5.847], [0.31, 5.311, 13.695], [9.991, 2.781, 5.687], [5.379, 2.824, 11.786], [9.069, 2.975, 8.156], [3.553, 5.877, 9.569], [6.768, 6.92, 7.407], [9.789, 1.638, 8.714], [0.836, 6.633, 6.667], [2.691, 2.125, 13.639], [7.237, 9.408, 7.161], [8.233, 9.9, 14.339], [10.217, 1.883, 10.217], [10.074, 3.195, 12.346], [3.229, 7.18, 5.593], [1.272, 0.677, 5.333], [7.133, 6.978, 11.236], [7.213, 3.782, 13.547], [6.212, 8.701, 9.412], [3.767, 3.368, 17.508], [9.224, 5.204, 19.835], [9.183, 1.627, 19.85], [10.466, 5.216, 23.461], [2.409, 5.222, 23.5], [7.977, 3.473, 21.692], [10.741, 2.277, 16.596], [1.261, -0.034, 23.081], [9.203, 3.407, 17.76], [10.503, 3.465, 21.503], [2.41, 8.715, 23.5], [7.149, 3.485, 19.171], [5.21, 5.228, 23.442], [2.487, 4.99, 17.354], [3.841, 8.72, 21.965], [10.399, 3.5, 19.448], [7.946, 5.291, 18.023], [4.237, 8.679, 19.777], [5.212, 1.727, 23.443], [1.89, 6.886, 17.882], [10.503, 6.967, 21.504], [5.252, 6.972, 21.483], [4.025, 5.231, 19.79], [1.017, 4.035, 16.583], [9.094, 5.223, 21.988], [8.976, 0.925, 16.805], [9.093, 1.723, 21.988], [1.261, 6.968, 23.082], [7.979, 6.975, 21.692], [6.502, -0.024, 23.075], [5.21, 8.725, 23.439], [2.756, 8.725, 18.161], [1.262, 3.467, 23.082], [2.723, -0.032, 21.682], [5.251, 3.471, 21.487], [2.077, 1.198, 16.18], [5.011, 8.31, 11.741], [4.617, 7.662, 17.472], [6.503, 3.474, 23.075], [3.127, 5.655, 15.6], [5.691, 1.776, 17.971], [7.65, 5.225, 23.505], [4.139, 1.887, 19.939], [2.725, 3.471, 21.685], [10.466, 8.724, 23.46], [0.542, 10.366, 19.34], [7.706, 4.942, 16.0], [2.412, 1.717, 23.5], [1.244, 4.9, 19.169], [6.503, 6.975, 23.072], [2.789, 8.758, 16.008], [4.296, 10.199, 17.451], [4.196, 1.625, 16.445], [5.223, 6.84, 19.236], [5.602, 0.198, 15.433], [3.842, 1.72, 21.968], [7.653, 1.727, 23.51], [7.975, -0.023, 21.693], [5.128, 3.561, 19.159], [7.65, 8.726, 23.506], [3.841, 5.222, 21.968], [4.905, 0.182, 19.348], [2.722, 6.97, 21.68], [9.093, 8.726, 21.986], [9.375, 8.855, 19.645], [9.42, 6.693, 17.733], [0.444, 9.365, 14.4], [5.25, -0.027, 21.486], [10.47, 1.717, 23.456], [10.501, -0.036, 21.501], [10.742, 6.823, 19.214], [7.803, 1.787, 18.344], [1.505, 9.999, 15.814], [2.498, 0.057, 19.066], [1.346, 8.493, 19.705], [0.769, 1.915, 18.47], [9.27, 8.574, 15.123], [5.873, 5.256, 18.111], [1.088, 10.049, 12.613], [6.949, -0.086, 19.052], [0.63, 9.594, 17.39], [9.112, 7.366, 13.662], [7.343, 9.081, 16.759], [7.888, 8.833, 18.578], [5.47, 9.015, 16.43], [3.947, 2.356, 14.6], [7.138, 7.211, 19.005], [2.962, 8.192, 13.42], [9.432, 3.251, 14.892], [4.489, 9.26, 13.283], [5.148, 8.092, 14.701], [7.447, 0.482, 15.649], [3.349, 7.289, 15.067]]}, "run_times": ["melt and quench of 2 cells with the learned potential PET-MAD, 64 runs (165 atoms): 2,039 to 6,008 s each on 4 vCPUs (AMD EPYC, Intel Xeon).", "r²SCAN relaxation, 128 runs (165 atoms): 120 to 684 s each on 16 vCPUs (AMD EPYC, Intel Xeon).", "HSE06 single point, 4 runs (165 atoms): 611 to 783 s each on 16 vCPUs (AMD EPYC)."]}